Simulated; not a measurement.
{"formula": "Pa2NpO6", "space_group": "P-3m1", "property": "a calculation that gave no result", "of": {"calculation": "small strains"}, "method": {"name": "small strains, for the crystal as relaxed in r²SCAN", "program": "The DFT code for the ground state"}, "notes": ["The remaining notes are on the crystal's structure and ground state.", "Few compounds of Pa have been made, so a missing competing phase is likelier than usual.", "A partly filled 5f shell has several states in r²SCAN, and a calculation can end in one that is up to 0.1 eV per atom above the lowest, with another gap and another ranking of the magnetic orders.", "The ground state's moments on protactinium and neptunium are the spins alone, without the orbital moments that spin–orbit coupling brings. The real moments on protactinium and neptunium, and their order, may be quite different, or they may vanish.", "r²SCAN can give a metal moments that are too large, or that the real one lacks, and can choose the wrong order."], "caution": "The crystal's structure or ground state is in some doubt; see the notes after the results.", "structure": {"cell": {"a": 3.889, "c": 9.421}, "sites": [["Pa", "2d", "1/3", "2/3", 0.3321], ["Np", "1a", 0, 0, 0], ["O", "2c", 0, 0, 0.2648], ["O", "2d", "1/3", "2/3", 0.0983], ["O", "2d", "1/3", "2/3", 0.5815]], "relaxed_in": "r²SCAN", "starting_structure": "a calculated one from the Alexandria database"}, "ground_state": {"method": "r²SCAN", "program": "dft", "energy_above_hull_meV_per_atom": 1, "magnetic_order": "ferrimagnetic", "kind_of_order_is_decided_in_this_method": false}, "notes_on_the_results": {"notes": ["A strained cell's electrons did not reach self-consistency.", "The remaining notes are on the crystal's structure and ground state.", "The magnetic order is undecided, since the lowest states are too close to rank with confidence.", "A distortion to a lower symmetry strains the crystal by up to 0.4% and shifts atoms by up to 0.02 Å, which is averaged out in the structure that is given.", "r²SCAN puts the filled 5f levels of protactinium and neptunium too high and the empty ones too low, which can close a gap, and then makes its magnetic order unreliable. Such salts are usually insulators, so the real crystal may well have a gap.", "Spin–orbit coupling takes the ground state's density of states at the Fermi level from 0.32 to 0.50 per eV per atom."]}, "run_times": {"this_calculation": ["r²SCAN relaxation in a fixed cell for the elastic constants, with its SCF unconverged, 9 runs (18 atoms, 624 k-points, spin-polarised): 6.1 to 36 min each on 16 vCPUs, summing to 1.8 h."]}}